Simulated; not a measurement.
{"formula": "La5Ni5Cu2", "space_group": "C2/m", "property": "Bader charges", "method": {"name": "r²SCAN, with Bader's analysis of the density", "program": "our DFT code", "known_error": "In our tests on over 100 crystals, our DFT code's and VASP's mean charges of an element differed by 0.01 e in the median, and by about 0.3 e at most, in perchlorates, where our DFT code's match a calculation with all the electrons."}, "notes": ["Sites are numbered by element in the order of the structure's list, and are given only where an element's atoms differ by 0.05 e or more.", "A Bader charge is not an oxidation state: in a salt it's usually smaller, and in an alloy it also counts how the atoms share the space.", "Our own script averages the atoms' charges, and gives any maximum of the density on a bond between two like atoms of a non-metal or metalloid to those atoms.", "Electrons between the atoms, as in an electride, count as an atom's unless the density has a maximum there."], "values": {"mean_charges_e": {"La": 1.23, "Ni": -0.97, "Cu": -0.65}, "charges_of_unlike_sites_e": {"La1": 1.32, "La2": 1.26, "La3": 1.15, "Ni1": -0.88, "Ni2": -0.82, "Ni3": -1.16}, "mean_basin_volumes_Å3": {"La": 23.0, "Ni": 20.5, "Cu": 17.9}}, "structure": {"cell": {"a": 14.595, "b": 3.883, "c": 11.241, "beta": 127.42}, "sites": [["La", "2a", 0, 0, 0], ["La", "4i", 0.1007, 0, 0.4207], ["La", "4i", 0.1911, 0, 0.8225], ["Ni", "2d", 0, 0.5, 0.5], ["Ni", "4i", 0.2815, 0, 0.3387], ["Ni", "4i", 0.4411, 0, 0.1407], ["Cu", "4i", 0.3473, 0, 0.7356]], "relaxed_in": "r²SCAN", "starting_structure": "a calculated one from the Alexandria database"}, "ground_state": {"method": "r²SCAN", "program": "our DFT code", "energy_above_hull_meV_per_atom": 44, "magnetic_order": "none"}, "run_times": {"this_property": ["Our DFT code, r²SCAN single point with Bader charges (12 atoms, 400 k-points): 29 s on 16 vCPUs (AMD EPYC)."]}}